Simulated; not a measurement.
{"material": "amorphous Ge₂₇S₅₀Te₂₃", "nominal_atomic_percent": {"Ge": 27.0, "S": 50.0, "Te": 23.0}, "how_its_cells_were_made": "A learned potential (a NEP) cooled 6 melts of about 100 atoms (starting temperature 1200 K) at 0.7 K/ps, under 0.3 GPa, and another, PET-MAD, annealed them. VASP, in r²SCAN+rVV10 without spin, then relaxed each glass's atoms and volume at 0 K. The melts were cooled under a load, which was chosen to bring six trial glasses near their measured densities. So fast a quench leaves more disorder than a real glass has, and the composition may really crystallise or unmix.", "cell": "Number 6 of 6. One cell's values scatter about the glass's.", "atoms_in_the_cell": {"Ge": 27, "S": 50, "Te": 23}, "structure": {"method": "A learned potential's quench, last relaxed in r²SCAN+rVV10 by our DFT code.", "cubic_cell_side_angstrom": 14.559, "positions_angstrom": {"Ge": [[12.28, 9.78, 0.13], [10.55, 13.8, 5.23], [3.06, 11.97, 9.58], [9.83, 9.04, 2.27], [12.13, 8.64, 4.79], [8.37, 1.81, 11.09], [8.26, 12.45, 2.64], [12.74, 8.91, 7.66], [11.22, 14.52, 10.36], [2.1, 11.11, 2.39], [10.63, 2.55, 4.58], [5.22, 11.75, 3.9], [1.74, 0.5, 8.44], [3.42, 5.88, 4.75], [0.23, 3.49, 7.85], [10.76, 5.8, 3.42], [12.95, 12.69, 12.95], [0.95, 13.78, 0.68], [3.78, 3.19, 7.42], [3.26, 7.99, 6.83], [12.68, 5.43, 8.48], [5.85, 2.91, 10.11], [11.62, 12.35, 8.42], [4.55, 11.33, 6.63], [10.6, 0.35, 2.08], [12.47, 3.18, 1.8], [1.42, 14.08, 11.75]], "S": [[0.44, 1.48, 6.91], [7.54, 3.88, 11.21], [12.8, 14.17, 8.84], [1.58, 12.87, 8.12], [13.54, 12.73, 0.55], [13.72, 7.37, 8.95], [10.38, 2.0, 10.13], [9.09, 7.28, 3.46], [5.66, 4.09, 8.2], [4.12, 13.08, 5.32], [4.0, 10.12, 2.97], [13.64, 3.86, 9.76], [8.62, 0.88, 13.12], [1.67, 6.78, 5.83], [11.94, 13.86, 3.52], [8.45, 13.31, 4.69], [0.85, 1.18, 10.37], [10.88, 8.23, 6.6], [9.24, 1.85, 3.0], [13.41, 4.63, 6.53], [10.34, 8.44, 0.24], [0.14, 12.29, 11.6], [11.32, 11.99, 6.28], [1.38, 0.7, 13.63], [9.95, 4.58, 5.15], [3.88, 1.06, 8.16], [11.83, 1.42, 0.59], [9.51, 13.28, 1.0], [11.42, 10.19, 3.36], [11.51, 11.07, 12.8], [12.77, 2.73, 3.94], [14.5, 3.62, 1.05], [2.65, 12.34, 0.61], [9.88, 12.81, 9.78], [12.05, 0.1, 12.41], [10.5, 5.39, 8.86], [13.91, 9.46, 5.83], [7.95, 10.26, 2.3], [6.31, 10.57, 5.49], [2.69, 10.1, 6.4], [6.8, 0.89, 9.82], [3.49, 13.42, 11.25], [12.66, 10.52, 9.19], [2.18, 4.36, 8.44], [10.94, 4.79, 1.44], [10.56, 1.19, 6.36], [5.11, 11.75, 8.73], [12.74, 6.78, 3.72], [5.01, 7.09, 5.76], [6.12, 13.02, 2.31]], "Te": [[0.83, 6.14, 13.03], [4.95, 10.64, 12.69], [5.46, 3.09, 0.76], [9.85, 8.59, 10.85], [3.71, 3.31, 4.86], [10.67, 6.02, 11.2], [5.74, 7.14, 1.87], [4.44, 4.74, 13.28], [6.16, 8.2, 12.83], [0.7, 9.04, 1.73], [7.38, 4.84, 1.49], [7.23, 8.18, 10.27], [3.64, 2.91, 11.5], [3.66, 7.79, 9.41], [6.4, 0.16, 13.66], [7.2, 12.24, 12.56], [3.28, 6.15, 2.16], [13.6, 8.31, 12.63], [1.39, 9.43, 13.63], [1.18, 0.39, 2.95], [0.62, 12.5, 4.04], [1.86, 9.69, 10.13], [14.12, 3.75, 13.19]]}}, "density": {"method": "The volume that VASP's r²SCAN+rVV10 gave after the learned potential's quench.", "known_error": "It was about 4% under the measured density in 32 chalcogenide glasses and films.", "g_per_cm3": 3.5}, "thermal_conductivity": {"method": "Calculated by the harmonic theory of Allen and Feldman, in r²SCAN+rVV10 without spin, by our plane-wave PAW DFT code. That relaxed the cell's atoms again at its volume, to 0.003 eV/Å, and found its force constants by perturbation theory, at 300 eV and Γ. They were interpolated to 4×4×4 wavevectors, with the long-ranged forces of the Born charges. A mode's diffusivity sums its couplings to the others by the heat flux, and we gave that sum's delta function a Gaussian's standard deviation of 0.52 meV, which is four spacings of the lower half of the modes. The modes have Bose–Einstein statistics, and the structure is frozen at every temperature. Anharmonicity, the long free paths of sound waves, any electrons' heat and a film's interfaces are left out.", "known_error": "It usually reads low, and it failed its check on changes. For about 35 chalcogenide glasses and films at room temperature, it gave a median of about 0.75 of the measured value, and 0.6 to 1.15 for eight in ten. Most bulk selenides read about 0.7, as did Ge₂Sb₂Te₅, the best-measured film, while one laboratory's films and two Te-rich glasses mostly read high. It followed the changes among bulk Ge–Ga–Se glasses, but among like tellurides it did worse than assuming none. Other temperatures are unchecked, and many such glasses soften or crystallise below 600 K.", "at_300_k_w_per_m_k": 0.165, "along_x_y_and_z_at_300_k_w_per_m_k": [0.134, 0.22, 0.139], "by_temperature_w_per_m_k": {"100 K": 0.134, "150 K": 0.149, "200 K": 0.157, "250 K": 0.162, "300 K": 0.165, "400 K": 0.168, "500 K": 0.169, "600 K": 0.17}}, "dielectric_response": {"method": "Perturbation theory in r²SCAN+rVV10 by our DFT code, on one shifted k-point, with the ions' part from the harmonic modes at Γ. One soft mode can dominate that part in a cell.", "known_error": "These weren't checked against measurements, and defect levels in a quenched cell's gap can inflate them. In 99 chalcogenide cells the electronic constant was a median 6% above that of a method in VASP, and the static one 9%.", "electronic_dielectric_constant": 5.8, "static_dielectric_constant": 7.86, "mean_born_charges_e": {"Ge": 2.6, "S": -1.4, "Te": 0.0}}, "run_times": ["r²SCAN+rVV10 relaxation, perturbation theory with a field and Allen–Feldman sums in our DFT code (100 atoms): 856 s on 16 vCPUs (AMD EPYC)."]}